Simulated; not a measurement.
{"formula": "In2WO6", "space_group": "P4_2/mnm", "property": "Seebeck coefficient against doping and temperature", "of": {"carriers": "holes"}, "method": {"name": "Boltzmann equation at a constant relaxation time, on HSE06's bands with spin–orbit coupling, as our own script fitted them to its levels and r²SCAN's", "program": "The DFT code and BoltzTraP2 26.3.1", "known_error": "In our only tests with gaps over 1 eV in r²SCAN, on three oxides and TiCoSb, whose gaps reach 2.2 eV, it fell short of all 14 measured coefficients, typically by a third. Our checks add no k-points between the lines that a note describes, so a value can occasionally be off by several times what they show, above all where many bands cross near an edge, as in a supercell."}, "notes": ["Each mass is that of one parabolic band with as many holes and the same conductivity or Seebeck coefficient.", "The values without an axis are for grains of all orientations side by side.", "While one sign of carrier conducts, the coefficient depends on how the relaxation time changes with energy, and not on its length. The second set of values has scattering in proportion to the density of states, which in doped crystals missed measurements by more, nearly always falling short, and sometimes had the wrong sign.", "Doping only moves the Fermi level in the static crystal's bands, which is crude at 10²¹ per cm³. Phonon drag and polarons are left out, and whether the crystal can be so doped or so heated isn't calculated.", "The remaining notes are on the crystal's structure and ground state.", "The gap in r²SCAN is typically 20 to 30% too narrow, by our tests."], "caution": "Some of these results are doubtful; see the notes after them.", "values": {"net_doping_per_cm3": [1e+18, 1e+19, 1e+20, 1e+21], "seebeck_coefficient_microvolt_per_K": {"300 K": [580, 382, 194, 63], "600 K": [683, 485, 291, 133], "900 K": [755, 557, 361, 185]}, "seebeck_coefficient_with_scattering_by_density_of_states_microvolt_per_K": {"300 K": [525, 328, 143, 4], "600 K": [611, 413, 219, 53], "900 K": [671, 473, 276, 98]}, "seebeck_coefficient_by_axis_microvolt_per_K": {"a": {"300 K": [581, 384, 196, 71], "600 K": [688, 490, 296, 137], "900 K": [758, 560, 364, 186]}, "c": {"300 K": [577, 380, 191, 39], "600 K": [671, 473, 278, 121], "900 K": [746, 548, 353, 183]}}, "conductivity_over_relaxation_time_1e18_per_ohm_m_s": {"300 K": [0.013, 0.13, 1.3, 9.2], "600 K": [0.011, 0.11, 1.0, 8.3], "900 K": [0.0083, 0.083, 0.82, 7.1]}, "conductivity_over_relaxation_time_by_axis_1e18_per_ohm_m_s": {"a": {"300 K": [0.014, 0.14, 1.3, 10], "600 K": [0.011, 0.11, 1.1, 9.3], "900 K": [0.0092, 0.092, 0.9, 7.9]}, "c": {"300 K": [0.012, 0.12, 1.1, 7.2], "600 K": [0.0089, 0.088, 0.85, 6.2], "900 K": [0.0066, 0.066, 0.64, 5.3]}}, "fermi_level_below_the_valence_band_top_eV": {"300 K": [-0.11, -0.05, 0.02, 0.15], "600 K": [-0.28, -0.16, -0.04, 0.12], "900 K": [-0.49, -0.31, -0.13, 0.08]}, "conductivity_mass_in_electron_masses": {"300 K": [2.1, 2.1, 2.2, 3.1], "600 K": [2.7, 2.7, 2.7, 3.4], "900 K": [3.4, 3.4, 3.5, 4.0]}, "seebeck_mass_in_electron_masses": {"300 K": [2.0, 2.0, 2.0, 2.1], "600 K": [2.2, 2.2, 2.2, 2.6], "900 K": [2.5, 2.5, 2.6, 2.8]}, "highest_power_factor_over_relaxation_time_1e10_W_per_m_K2_s": {"300 K": 5.1, "600 K": 15, "900 K": 24}, "doping_at_that_power_factor_per_cm3": {"300 K": 2e+20, "600 K": 1e+21, "900 K": 1e+21}, "seebeck_coefficient_at_that_power_factor_microvolt_per_K": {"300 K": 147, "600 K": 133, "900 K": 185}, "gap_of_these_bands_eV": 3.06}, "structure": {"cell": {"a": 4.817, "c": 9.561}, "sites": [["In", "4e", 0, 0, 0.3355], ["W", "2a", 0, 0, 0], ["O", "4f", 0.2829, 0.2829, 0], ["O", "8j", 0.3117, 0.3117, 0.3504]], "relaxed_in": "r²SCAN", "starting_structure": "a calculated one from the Alexandria database"}, "ground_state": {"method": "r²SCAN", "program": "dft", "energy_above_hull_meV_per_atom": 23, "magnetic_order": "none"}, "notes_on_the_results": {"notes": ["The bands are r²SCAN's, corrected by a fit to HSE06's own levels at 36 k-points. Near the edges the fit misses a point that is left out of it by about 4 meV, on average.", "The bands have a gap of 3.06 eV, against a gap of 2.03 eV in r²SCAN with spin–orbit coupling.", "Within 0.3 eV of their top, the valence bands have maxima at Γ (one valley).", "The sums count the calculated bands' states within 1.2 eV of the band edges, with BoltzTraP2's limit on the Fermi function's argument (fd._FD_XMAX) set to 60. For the second set, our script finds the mean squared velocity at each energy in bins of 0.005 meV, on up to eight randomly shifted k-meshes.", "BoltzTraP2 interpolated the bands from 239 k-points that symmetry leaves distinct, and misses further points near the edges by about 1 meV. The crystal's lattice planes lie up to 9.6 Å apart, so each k-point near a band edge was put on a line of 12 across the zone, at right angles to those planes. As a check, the sums were repeated with lines of half as many, and with a Fourier series that is smoother from one line to the next, each time with other random shifts. That changes the given tables of Seebeck coefficients and conductivities by 5% or less, with a coefficient's size taken as at least 86 μV/K and at most 500.", "The highest power factor is sought among the dopings of 10¹⁷ to 10²¹ per cm³ that give the coefficient the carriers' own sign, and leave the Fermi level within 0.5 eV of the gap. At 600 and 900 K it is still rising at one of those limits.", "The remaining notes are on the crystal's structure and ground state.", "The crystal lies 23 meV per atom above another structure of this formula, one built by analogy with a form of Fe₂WO₆, in space group Pbcn."]}, "run_times": {"this_property": ["r²SCAN+SOC single point with band energies, 5 runs (18 atoms, 75 k-points): from 10 s (bands at 3 k-points) to 22 s (bands at 49 k-points) on 16 vCPUs (AMD EPYC), summing to 76 s.", "Gaussian-process model of a hybrid's correction to the bands, 3 runs: 1 to 2 s each on 4 vCPUs (AMD EPYC), summing to 4 s.", "HSE06+SOC single point with band energies, 2 runs (18 atoms, 18 k-points, light settings): 77 s (bands at 12 k-points) and 1.7 min (bands at 18 k-points) on 16 vCPUs (AMD EPYC).", "r²SCAN+SOC single point with band energies, 2 runs (18 atoms, 75 k-points): 57 s (bands at 83 k-points) and 87 s (bands at 84 k-points) on 16 vCPUs (Intel Xeon).", "BoltzTraP2, band interpolation and Boltzmann transport, 3 runs (18 atoms, 12 bands): from 17 s (239 irreducible k-points) to 25 s (165 irreducible k-points) on 4 vCPUs (AMD EPYC), summing to 60 s.", "BoltzTraP2, band interpolation and search for valleys (18 atoms, 12 bands, 78 irreducible k-points): 3 s on 4 vCPUs (AMD EPYC).", "Together these used 1.9 vCPU-hours."]}}